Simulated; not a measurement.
{"formula": "Mg2TeSe", "space_group": "I-42d", "property": "point defect", "of": {"defect": "Nd on Mg's site"}, "method": {"name": "HSE06 supercell at one k-point, with the atoms held where r²SCAN+rVV10 left them after a search in PBEsol, and corrected for its size, with the 4f electrons of Nd held in the core, as many as Nd³⁺ has", "program": "VASP 6.6.1, with our DFT code for the band gap and the permittivities, and pydefect 0.10.1 for the correction", "known_error": "This sort of defect wasn't checked systematically, but donors' levels deeper than 0.1 eV were 0.3 eV from measured ones on average, and anion vacancies' 0.5 eV; any level at which the 4f shell of Nd gains or loses an electron is missing, and so is any charge that needs one."}, "notes": ["Charges from +1 to −3 were calculated, in a supercell of 48 atoms whose images lie 11.6 Å apart. There, at one mean-value k-point, away from Γ, VASP relaxed 16 defect structures with PBEsol, and then, with r²SCAN+rVV10, the best at each charge that the defect held. A relaxation stops, often at its first step in the second functional, once it is predicted to gain under 4 meV more in the first or 8 meV in the second, and that gain is counted. One that runs out of steps may have up to 50 meV left. The size correction (after Kumagai and Oba) uses a static permittivity of 7.0 to 7.1 by axis.", "The 4f electrons of Nd are held in the core, so any band edge, level or trapping that they would bring is left out.", "Only the nearest neighbours are listed, so longer bonds may be left out.", "The remaining notes are on the crystal's structure and ground state.", "The gap in r²SCAN+rVV10 is typically 20 to 30% too narrow, by our tests.", "With spin–orbit coupling a gap in r²SCAN+rVV10 is usually too narrow, so it needn't be nearer the real one than the gap without."], "caution": "Some of these results are doubtful; see the notes after them.", "structure": {"cell": {"a": 6.189, "c": 12.314}, "sites": [["Mg", "8d", 0.2773, 0.25, 0.125], ["Te", "4a", 0, 0, 0], ["Se", "4b", 0, 0, 0.5]], "relaxed_in": "r²SCAN+rVV10", "starting_structure": "a calculated one from the Alexandria database"}, "values": {"host_band_gap_eV": 3.27, "stable_charges": [1, 0], "further_charges_may_be_stable": true, "transition_levels": [{"charges": "+1/0", "above_valence_band_eV": null, "below_conduction_band_eV": null}]}, "ground_state": {"method": "r²SCAN+rVV10", "program": "our DFT code", "energy_above_hull_meV_per_atom": 22, "magnetic_order": "none"}, "notes_on_the_results": {"notes": ["VASP then ran HSE06 on three of the defect's structures and on the perfect cell, with the atoms held. Those are the states that were stable in r²SCAN or might become so, and the hybrid hasn't tested any other charge. The valence-band top is the perfect cell's highest level, moved by r²SCAN's step from its k-point to the true top, and the gap of 3.3 eV is HSE06's by our DFT code. These values leave out spin–orbit coupling, which narrows the ground state's gap by 0.17 eV.", "As the Fermi level rises through the gap, the defect's charge goes from +1 to 0. (+1/0) isn't settled: at a charge of 0, the study in r²SCAN, with self-interaction taken out, traps its electron, and the hybrid binds it less than that study does, and by under 0.6 eV if at all, on a structure from that study. It isn't known whether the defect can turn negative.", "Counting from the valence-band top, the study from r²SCAN+rVV10's energies, in the same gap, has (+1/0) at 2.47 eV. That study's energy at a charge of 0 isn't plain r²SCAN's, whose self-interaction tends to spread a carrier. The trapped electron's energy is taken from its orbital, as calculated in the same structure without that carrier.", "At a charge of +1, it has 2 Se at 2.84 Å and 2 Te at 3.04 Å, where Mg had 2 Se at 2.58 Å and 2 Te at 2.78 Å.", "With self-interaction taken out, the study in r²SCAN traps an electron 0.79 eV from the conduction-band bottom, at a charge of 0. Methods can differ by half an eV or more on such a carrier, even on one structure.", "These further numbers aren't settled. A state at a charge of 0 isn't counted, since a carrier is bound less than in r²SCAN with its self-interaction taken out. If it is counted, then by HSE06's own states, at +1 and 0, (+1/0) lies 0.39 eV below the conduction-band bottom.", "No starting structure put a second electron into the first one's distortion, so a state with two may lie lower than any here, which would deepen its level or add one.", "HSE06 often makes so wide a gap too narrow, by a few tenths of an eV or, in the widest, by over 2 eV, so levels may lie further from one edge or both than is given, and one just inside the true gap may be missed.", "The remaining notes are on the crystal's structure and ground state.", "An estimate puts this formula's other structure higher. It rests on a stored DFT result in our DFT code's r²SCAN, shifted by a fit to the scale of our DFT code's r²SCAN+rVV10. Only the shift depends on a structure that a learned potential relaxed."]}, "run_times": {"this_property": ["Our DFT code, r²SCAN single point, 2 runs (8 atoms): 7 s (36 k-points) and 9 s (144 k-points) on 4 vCPUs (AMD EPYC).", "Our DFT code, r²SCAN single point with band energies, 3 runs (8 atoms): from 10 s (36 k-points, bands at 9 k-points) to 12 s (36 k-points, bands at 49 k-points) on 4 vCPUs (AMD EPYC), summing to 33 s.", "Our DFT code, HSE06 single point with band energies (8 atoms, 3×3×3 k-mesh, bands at 2 k-points): 22 s on 16 vCPUs (AMD EPYC).", "Our DFT code, r²SCAN DFPT Γ-point phonons, permittivity and Born charges with their ground state (8 atoms, 36 k-points, further k-points of its own for the field's response): 87 s on 4 vCPUs (AMD EPYC).", "pydefect, finite-size charge corrections, 24 runs: 2 to 5 s each on 4 vCPUs (AMD EPYC), summing to 70 s.", "Its runs, timed or not, include those on the perfect crystal, and the semilocal search for the defect's structures."]}}